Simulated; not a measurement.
{"formula": "C8H10CdK2N2", "space_group": "C2/c", "property": "Bader charges", "method": {"name": "r²SCAN+rVV10, with Bader's analysis of an all-electron density by linearised augmented plane waves (LAPW), on the structure that was relaxed by PAW", "program": "dft", "known_error": "We give no figure for the error by LAPW, which is used since the crystal has a C–C bond under 1.3 Å. How the electrons of a short C–C bond, triple or double, are divided between its two carbons is sensitive to the method and the basis, so those carbons' own charges are less sure than an element's mean."}, "notes": ["Sites are numbered by element in the order of the structure's list, and are given only where an element's atoms differ by 0.05 e or more.", "A Bader charge is not an oxidation state: in a salt it's usually smaller, and in an alloy it also counts how the atoms share the space.", "Our own script averages the atoms' charges, and gives any maximum of the density on a bond between two like atoms of a non-metal or metalloid to those atoms.", "The remaining notes are on the crystal's structure and ground state.", "The gap in r²SCAN+rVV10 is typically 20 to 30% too narrow, by our tests."], "caution": "The crystal's structure or ground state is in some doubt; see the notes after the results.", "structure": {"cell": {"a": 14.864, "b": 12.372, "c": 7.214, "beta": 111.24}, "sites": [["K", "4c", 0.25, 0.25, 0], ["K", "4e", 0, 0.1158, 0.25], ["Cd", "4e", 0, 0.8198, 0.25], ["C", "8f", 0.0851, 0.2726, 0.6036], ["C", "8f", 0.1069, 0.0805, 0.9813], ["C", "8f", 0.137, 0.3076, 0.5188], ["C", "8f", 0.1671, 0.0255, 0.1066], ["N", "8f", 0.117, 0.4185, 0.0348], ["H", "8f", 0.0577, 0.387, 0.0539], ["H", "8f", 0.1002, 0.4173, 0.8848], ["H", "8f", 0.1187, 0.4982, 0.0711], ["H", "8f", 0.1819, 0.3382, 0.4436], ["H", "8f", 0.2186, 0.0229, 0.7182]], "relaxed_in": "r²SCAN+rVV10", "starting_structure": "a measured one from the Crystallography Open Database"}, "values": {"mean_charges_e": {"K": 0.85, "Cd": 1.0, "C": -0.41, "N": -1.13, "H": 0.28}, "charges_of_unlike_sites_e": {"C1": -0.1, "C2": -0.11, "C3": -0.71, "C4": -0.71, "H1": 0.38, "H2": 0.36, "H3": 0.37, "H4": 0.15, "H5": 0.16}, "mean_basin_volumes_Å3": {"K": 20.9, "Cd": 18.8, "C": 18.7, "N": 20.3, "H": 5.4}}, "ground_state": {"method": "r²SCAN+rVV10", "program": "dft", "energy_above_hull_meV_per_atom": 421, "magnetic_order": "none"}, "notes_on_the_results": {"notes": ["The remaining notes are on the crystal's structure and ground state.", "Its volume ends 7% smaller than in the measured structure from which it began."]}, "run_times": {"this_property": ["r²SCAN+rVV10 all-electron LAPW single point with Bader charges (46 atoms, 75 k-points): 4.4 min on 16 vCPUs (Intel Xeon)."]}}